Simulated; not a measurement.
{"material": "rutile TiO₂ with 1 Dy for Ti and 1 Ta for Ti in 8 formula units, in the lowest arrangement found, stress-free", "wanted": "its energy against competing phases", "series": ["rutile TiO₂ with 1 M for Ti and 1 Ta for Ti in 8 formula units, in the lowest arrangement found, stress-free: M changes", "rutile TiO₂ with 1 Dy for Ti in 8 formula units, made neutral, in the lowest arrangement found, stress-free: what makes it neutral changes", "rutile TiO₂ with 1 Dy for Ti and 1 M for Ti in 8 formula units, in the lowest arrangement found, stress-free: M changes", "rutile TiO₂ with n times 1 Dy for Ti and 1 Ta for Ti, in the lowest arrangement found, stress-free: the share changes"], "method": "Plane-wave PAW DFT in VASP 6.6.1 (a patched build, r10), at 0 K and without spin, in a neutral periodic cell, Ti₆DyTaO₁₆. It has a cutoff of 600 eV, mostly the GW potentials, a correction for Pulay stress, and 16 k-points, moved a quarter of a step off Γ. The 4f shell of Dy is held in the core. The learned potential PET-MAD relaxed all 4 distinct arrangements of the added and missing atoms. It then searched for distortions from 37 shaken starts, and PBEsol relaxed its lowest 3 minima and went on from the lowest. As the cell repeats, its added Dy and Ta atoms form endless rows of sites under 4.7 Å apart. Each functional relaxed the atoms and the lattice itself, and went on downhill wherever a vibration at Γ was unstable, alone or with a strain, whose stiffness was taken from the learned potential. So only distortions with this cell's period were tried. Each other phase has its own search and relaxations, in a cell and on a k-mesh of its own. The α-PbO₂-type cell had no test of its vibrations in DFT. HSE06's energies are for the r²SCAN+rVV10 structures, as PBEsol's on a fine k-mesh plus the hybrid's change from it on a coarse one.", "definitions": "A formula unit is that of the undoped host, TiO₂, with its share of any added or missing atoms. Energies have no zero-point or thermal part, and no surfaces. A cell's framework is the bonds of the cations on Ti's sites, up to 1.3 times each one's mean length. The cell counts as its phase while it keeps most of the ideal framework's bonds, gains few others, and keeps roughly its shape, so it may be tilted, distorted, or rebuilt around a dopant. Coordinations are Hoppe's effective ones.", "known_errors": ["Against measurements, where the first method is judged by marks that were set beforehand.", "The enthalpy from undoped rutile to anatase, brookite and α-PbO₂-type TiO₂, in r²SCAN+rVV10, PBEsol, the LDA and HSE06: 3 changes are off by 169%, 287%, 240% and 305% of their mean size (mark 50%); the sign is right in 0, 0, 0 and 0 of 3 (mark 100%). That misses.", "Every method here puts undoped anatase, brookite and α-PbO₂-type TiO₂ below rutile, though all three are measured to lie above it.", "In four cases, finer k-meshes moved these energies by up to 1.5 meV per formula unit (6% of that difference), and HSE06's by up to 4 meV (1% of that one).", "A doped cell is one arrangement, and not an average over them. So the arrangement, and the cell's shape, can decide the sign of a change, and of a trend with the share.", "The learned potential slightly favours polar forms. Of the first 135 cells that were searched again from another seed, two ended lower, by 1 and 4 meV per formula unit. "], "the anatase phase's energy over the rutile one's, in meV per formula unit": {"r²SCAN+rVV10": -13.3, "PBEsol": -69.7, "LDA": -42.9, "HSE06": -104.1, "methods_agree_on_the_sign": "yes"}, "the α-PbO₂-type phase's energy over the rutile one's, in meV per formula unit": {"r²SCAN+rVV10": -98.0, "PBEsol": -84.9, "LDA": -129.3, "HSE06": -50.6, "methods_agree_on_the_sign": "yes"}, "changes": {"from": "rutile TiO₂, stress-free", "the anatase phase's energy over the rutile one's, in meV per formula unit": {"r²SCAN+rVV10": -9.0, "PBEsol": -6.9, "LDA": -8.3, "HSE06": -12.8, "methods_agree_on_the_sign": "yes"}, "the α-PbO₂-type phase's energy over the rutile one's, in meV per formula unit": {"r²SCAN+rVV10": -71.4, "PBEsol": -62.5, "LDA": -100.8, "HSE06": -44.4, "methods_agree_on_the_sign": "yes"}}, "each_phase_in_r²SCAN+rVV10": {"rutile": {"space_group": "Cm", "a_b_c_A": [4.69, 4.69, 3.037], "volume_per_formula_unit_A3": 33.38, "mean_bond_A_and_coordination": {"Ti": [1.943, 5.5], "Dy": [2.194, 6.0], "Ta": [1.98, 5.9]}, "framework's_bonds": {"ideal": 48, "lost": 0, "new": 0}, "largest_shift_from_an_ideal_site_A": 0.28, "HSE06_gap_eV": 3.61}, "anatase": {"space_group": "P1", "a_b_c_A": [3.844, 3.784, 10.1], "volume_per_formula_unit_A3": 36.73, "mean_bond_A_and_coordination": {"Ti": [1.939, 5.7], "Dy": [2.213, 5.8], "Ta": [1.972, 5.9]}, "framework's_bonds": {"ideal": 48, "lost": 1, "new": 0}, "largest_shift_from_an_ideal_site_A": 0.55, "HSE06_gap_eV": 3.66}, "α-PbO₂-type": {"space_group": "C2", "a_b_c_A": [4.646, 5.417, 4.973], "volume_per_formula_unit_A3": 31.23, "mean_bond_A_and_coordination": {"Ti": [1.939, 5.5], "Ta": [2.078, 6.8], "Dy": [2.286, 7.0]}, "framework's_bonds": {"ideal": 48, "lost": 0, "new": 4}, "largest_shift_from_an_ideal_site_A": 0.69, "HSE06_gap_eV": 4.38}}, "notes_on_the_results": {"doubts": ["The α-PbO₂-type cell is partly rebuilt, since its framework has 4 bonds that the ideal phase lacks."]}, "run_times": ["a search with the learned potential PET-MAD, 3 runs (24 atoms): 86 to 149 s each on 16 vCPUs (AMD EPYC).", "PBEsol relaxation in VASP, 10 runs (24 atoms): 81 to 1,231 s each on 16 vCPUs (AMD EPYC, Intel Xeon).", "PBEsol forces on displaced atoms in VASP, 14 runs (24 atoms): 713 to 1,787 s each on 16 vCPUs (AMD EPYC, Intel Xeon).", "r²SCAN+rVV10 relaxation in VASP, 3 runs (24 atoms): 322 to 1,364 s each on 16 vCPUs (AMD EPYC, Intel Xeon).", "PBEsol permittivity and Born charges by perturbation theory in VASP, 3 runs (24 atoms): 622 to 1,120 s each on 16 vCPUs (AMD EPYC, Intel Xeon).", "r²SCAN+rVV10 forces on displaced atoms in VASP, 10 runs (24 atoms): 444 to 1,238 s each on 16 vCPUs (AMD EPYC, Intel Xeon).", "r²SCAN+rVV10 relaxation under constant forces in VASP, 6 runs (24 atoms): 767 to 2,034 s each on 16 vCPUs (AMD EPYC, Intel Xeon).", "r²SCAN+rVV10 levels on a fine mesh in VASP (24 atoms): 417 s on 16 vCPUs (AMD EPYC).", "PBEsol relaxation under constant forces in VASP, 2 runs (24 atoms): 769 to 1,103 s each on 16 vCPUs (AMD EPYC).", "PBEsol levels on a fine mesh in VASP, 4 runs (24 atoms): 230 to 410 s each on 16 vCPUs (AMD EPYC, Intel Xeon).", "LDA relaxation in VASP, 3 runs (24 atoms): 120 to 612 s each on 16 vCPUs (AMD EPYC, Intel Xeon).", "LDA forces on displaced atoms in VASP, 6 runs (24 atoms): 165 to 685 s each on 16 vCPUs (AMD EPYC, Intel Xeon).", "LDA permittivity and Born charges by perturbation theory in VASP (24 atoms): 824 s on 16 vCPUs (AMD EPYC).", "LDA relaxation under constant forces in VASP, 3 runs (24 atoms): 346 to 2,995 s each on 16 vCPUs (AMD EPYC, Intel Xeon).", "LDA levels on a fine mesh in VASP (24 atoms): 314 s on 16 vCPUs (AMD EPYC).", "HSE06 single point in VASP, 3 runs (24 atoms): 1,369 to 2,272 s each on 32 vCPUs (AMD EPYC, Intel Xeon).", "dielectric-dependent hybrid single point in VASP (24 atoms): 1,050 s on 32 vCPUs (AMD EPYC).", "a search with the learned potential PET-MAD (24 atoms): 204 s on 32 vCPUs (AMD EPYC)."]}